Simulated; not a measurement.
{"formula": "ZnS", "space_group": "P3m1", "property": "Bader charges", "method": {"name": "r²SCAN, with Bader's analysis of the density", "program": "our DFT code", "known_error": "In our tests on over 100 crystals, our DFT code's and VASP's mean charges of an element differed by 0.01 e in the median, and by about 0.3 e at most, in perchlorates, where our DFT code's match a calculation with all the electrons."}, "notes": ["A Bader charge is not an oxidation state: in a salt it's usually smaller, and in an alloy it also counts how the atoms share the space.", "Our own script averages the atoms' charges, and gives any maximum of the density on a bond between two like atoms of a non-metal or metalloid to those atoms.", "The remaining notes are on the crystal's structure and ground state.", "The gap in r²SCAN is typically 20 to 30% too narrow, by our tests."], "values": {"mean_charges_e": {"Zn": 0.97, "S": -0.97}, "mean_basin_volumes_Å3": {"Zn": 13.1, "S": 26.0}}, "structure": {"cell": {"a": 3.81, "c": 56.043}, "sites": [["Zn", "1a", 0, 0, 0], ["Zn", "1a", 0, 0, 0.1112], ["Zn", "1a", 0, 0, 0.2778], ["Zn", "1a", 0, 0, 0.389], ["Zn", "1a", 0, 0, 0.5555], ["Zn", "1a", 0, 0, 0.6667], ["Zn", "1a", 0, 0, 0.8334], ["Zn", "1b", "1/3", "2/3", 0.0556], ["Zn", "1b", "1/3", "2/3", 0.2222], ["Zn", "1b", "1/3", "2/3", 0.4445], ["Zn", "1b", "1/3", "2/3", 0.6111], ["Zn", "1b", "1/3", "2/3", 0.7778], ["Zn", "1b", "1/3", "2/3", 0.889], ["Zn", "1c", "2/3", "1/3", 0.1667], ["Zn", "1c", "2/3", "1/3", 0.3334], ["Zn", "1c", "2/3", "1/3", 0.5], ["Zn", "1c", "2/3", "1/3", 0.7222], ["Zn", "1c", "2/3", "1/3", 0.9445], ["S", "1a", 0, 0, 0.0416], ["S", "1a", 0, 0, 0.1528], ["S", "1a", 0, 0, 0.3194], ["S", "1a", 0, 0, 0.4306], ["S", "1a", 0, 0, 0.5972], ["S", "1a", 0, 0, 0.7084], ["S", "1a", 0, 0, 0.8751], ["S", "1b", "1/3", "2/3", 0.0973], ["S", "1b", "1/3", "2/3", 0.2639], ["S", "1b", "1/3", "2/3", 0.4861], ["S", "1b", "1/3", "2/3", 0.6528], ["S", "1b", "1/3", "2/3", 0.8194], ["S", "1b", "1/3", "2/3", 0.9306], ["S", "1c", "2/3", "1/3", 0.2084], ["S", "1c", "2/3", "1/3", 0.3751], ["S", "1c", "2/3", "1/3", 0.5416], ["S", "1c", "2/3", "1/3", 0.7639], ["S", "1c", "2/3", "1/3", 0.9861]], "relaxed_in": "r²SCAN", "starting_structure": "a calculated one from the Materials Project"}, "ground_state": {"method": "r²SCAN", "program": "our DFT code", "energy_above_hull_meV_per_atom": 0, "magnetic_order": "none"}, "run_times": {"this_property": ["Our DFT code, r²SCAN single point with Bader charges (36 atoms, 100 k-points): 29 s on 16 vCPUs (AMD EPYC)."]}}